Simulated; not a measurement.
{"conductor": "TaC (rock salt)", "space_group": "Fm-3m (225)", "shape": "a free-standing (100) film", "atoms_in_the_bare_cut's_repeat": "TaC", "nominal_thickness_nm_at_r²SCAN's_lattice": 0.22, "series": ["The (100) films of TaC (rock salt)"], "about": "The ballistic conductance counts the channels that are open along the current, with the atoms at rest. It's the most that this perfect periodic structure could pass, with ideal contacts, and isn't a resistivity: a real line conducts far less once it's longer than a mean free path, and roughness can scatter its surface's states most.", "method": "Plane-wave PAW DFT in VASP, in r²SCAN, PBEsol and RPBE, at 450 eV, with the datasets C and Ta_pv, about 15 Å of vacuum and no dipole correction. The structure is r²SCAN's, and in PBEsol and RPBE it's scaled evenly to that method's own bulk volume, without being relaxed again. The self-consistent run, which gives the work function, has a Gaussian smearing of 0.06 eV, and k-points that span 60 Å or more. In its fixed potential we took the bands and their slopes at 312 k-points in r²SCAN, on a mesh that is 3 times as fine near the Fermi level. Our own script then continued each level linearly across its cell of that mesh, found the chemical potential at 300 K, and averaged the number of open channels over the electrons' energies. The bulk's values are calculated likewise, along the same direction. The nominal thickness is that of a layer that holds the conductor's atoms at the bulk's mean volume for an atom. The excess energy is at 0 K, over as much of the bulk crystal as its atoms make. 1 fΩ m² is 10⁻¹⁵ Ω m², and one quantum is 77.5 µS.", "structure_found_by": "It's a flat cut through the crystal. It keeps r²SCAN's bulk lattice along its plane, in the shortest repeat. PBEsol relaxed all its atoms, both as cut and from a shaken start with no symmetry. The shaken one ended no lower, to within 3 meV, so r²SCAN then relaxed the other. Longer repeats and other packings weren't searched, so it needn't be the lowest form, and a real film might reconstruct or break up. r²SCAN's relaxation has 0.1 eV of smearing, and k-points that span 40 Å or more. With those it also tried a start with parallel moments. The cell is 0.257 eV lower with moments, so it was relaxed again with them, and the other methods start from those. Each method's final run also started from larger moments, whose state is taken, with no further relaxation, if it's over 3 meV lower. Another magnetic order may be lower still.", "tests": "Our sums gave free electrons' exact conductance within 1% in one, two and three dimensions, but they can miscount at a node or a small gap, usually upwards, unless the mesh there is very fine. Several metals' bulk conductances are within about 1% of those that a second code, our DFT code, gave by another method, and CoSi's and CuAl2's within 3%. A finer mesh moved most tested bulks' by at most about 1%. In seven films, of Cu, Ru, Mo, NiAl, MoP, CoSi and NbAs, a cutoff of 600 eV, 5 Å more vacuum, denser k-points or a finer mesh for the bands moved r²SCAN's conductance by at most 1.1%, its excess energy by 0.4% and its work function by 0.03 eV (0.7%). ", "lab_check": "The conductance hasn't been checked against measurements. The work functions missed our check, on 24 clean faces of ten elements, in films of 1.5 nm or more, against Derry, Kern and Worth's recommended values (as arXiv:1902.07811 quotes them). On average r²SCAN's were 0.28 eV (5.9%) off, PBEsol's 0.20 eV (4.2%) and RPBE's 0.41 eV (8.7%), mostly too low, where our mark was 5%. Their changes between faces were 38 to 43% off, against a mark of 35%, though about 89% had the right sign.", "doubts": ["Some of these results are doubtful; see the notes after them."], "results": {"r²SCAN": {"ballistic_conductance_along": {"[011]": {"in_quanta_of_2e2_over_h_per_nm_of_width": 1.19, "per_area_of_the_cross_section_per_fOhm_m2": 0.413, "the_bulk's_per_fOhm_m2": 1.07, "over_the_bulk's": 0.385, "quanta_with_the_chemical_potential_shifted_by_eV": {"-0.2": 1.42, "-0.1": 1.34, "+0.1": 0.951, "+0.2": 0.844}, "percent_in_the_up_spin": 83, "conductivity_over_the_bulk's_if_all_states_had_one_lifetime": 0.214}, "[001]": {"in_quanta_of_2e2_over_h_per_nm_of_width": 1.21, "per_area_of_the_cross_section_per_fOhm_m2": 0.418, "the_bulk's_per_fOhm_m2": 0.941, "over_the_bulk's": 0.444, "quanta_with_the_chemical_potential_shifted_by_eV": {"-0.2": 1.32, "-0.1": 1.31, "+0.1": 1.0, "+0.2": 0.925}, "percent_in_the_up_spin": 86, "conductivity_over_the_bulk's_if_all_states_had_one_lifetime": 0.214}}, "density_of_states_at_the_chemical_potential_per_eV_and_atom_of_the_conductor": 0.361, "the_bulk's_density_of_states": 0.3, "work_function_eV": 4.8, "excess_energy_eV_per_atom": 1.513, "excess_energy_per_nominal_surface_J_m2": 2.43, "moments_in_the_atoms'_spheres_muB": {"least": -0.06, "most": 0.68, "sum": 0.62}}, "PBEsol": {"lengths_scaled_by": 0.9945, "ballistic_conductance_along": {"[011]": {"in_quanta_of_2e2_over_h_per_nm_of_width": 2.37, "per_area_of_the_cross_section_per_fOhm_m2": 0.827, "the_bulk's_per_fOhm_m2": 1.08, "over_the_bulk's": 0.764, "quanta_with_the_chemical_potential_shifted_by_eV": {"-0.2": 2.35, "-0.1": 2.3, "+0.1": 2.62, "+0.2": 2.83}, "percent_in_the_up_spin": 77, "conductivity_over_the_bulk's_if_all_states_had_one_lifetime": 0.384}, "[001]": {"in_quanta_of_2e2_over_h_per_nm_of_width": 2.4, "per_area_of_the_cross_section_per_fOhm_m2": 0.837, "the_bulk's_per_fOhm_m2": 0.951, "over_the_bulk's": 0.88, "quanta_with_the_chemical_potential_shifted_by_eV": {"-0.2": 2.13, "-0.1": 2.23, "+0.1": 2.73, "+0.2": 3.02}, "percent_in_the_up_spin": 76, "conductivity_over_the_bulk's_if_all_states_had_one_lifetime": 0.384}}, "density_of_states_at_the_chemical_potential_per_eV_and_atom_of_the_conductor": 0.6, "the_bulk's_density_of_states": 0.309, "work_function_eV": 4.56, "excess_energy_eV_per_atom": 1.701, "excess_energy_per_nominal_surface_J_m2": 2.76, "moments_in_the_atoms'_spheres_muB": {"least": -0.05, "most": 0.58, "sum": 0.53}}, "RPBE": {"lengths_scaled_by": 1.0068, "ballistic_conductance_along": {"[011]": {"in_quanta_of_2e2_over_h_per_nm_of_width": 1.75, "per_area_of_the_cross_section_per_fOhm_m2": 0.603, "the_bulk's_per_fOhm_m2": 1.06, "over_the_bulk's": 0.57, "quanta_with_the_chemical_potential_shifted_by_eV": {"-0.2": 2.08, "-0.1": 1.89, "+0.1": 1.74, "+0.2": 1.84}, "percent_in_the_up_spin": 90}, "[001]": {"in_quanta_of_2e2_over_h_per_nm_of_width": 1.77, "per_area_of_the_cross_section_per_fOhm_m2": 0.609, "the_bulk's_per_fOhm_m2": 0.929, "over_the_bulk's": 0.656, "quanta_with_the_chemical_potential_shifted_by_eV": {"-0.2": 1.94, "-0.1": 1.83, "+0.1": 1.83, "+0.2": 2.0}, "percent_in_the_up_spin": 92}}, "density_of_states_at_the_chemical_potential_per_eV_and_atom_of_the_conductor": 0.44, "the_bulk's_density_of_states": 0.321, "work_function_eV": 4.45, "excess_energy_eV_per_atom": 1.385, "excess_energy_per_nominal_surface_J_m2": 2.19, "moments_in_the_atoms'_spheres_muB": {"least": -0.07, "most": 0.67, "sum": 0.6}}, "PBEsol+SOC": {"no_result": "It's magnetic in PBEsol, and we added spin–orbit coupling only where there are no moments."}}, "agreement_on_the_conductance_per_area": {"[011]": {"range_across_methods_as_percent_of_their_mean": 67, "it_is": "below the bulk's in every method"}, "[001]": {"range_across_methods_as_percent_of_their_mean": 67, "it_is": "below the bulk's in every method"}}, "inside_the_film": {"about": "In r²SCAN. The shares of the conductance along [011] weigh each state by its projections on the atoms' spheres, which favour d orbitals.", "layers": 1, "percent_of_the_conductance_by_layer_from_the_top": [["TaC", 100.0]]}, "structure_in_r²SCAN": {"repeat_A": [[3.1587, 0.0, 0.0], [0.0, 3.1587, 0.0]], "currents'_directions": {"[011]": [1.0, 0.0, 0.0], "[001]": [0.707, 0.707, 0.0]}, "atoms_A": [["C", 1.579, 1.579, 7.5], ["Ta", 0.0, 0.0, 7.5]], "their_moments_muB": [-0.06, 0.67]}, "notes_on_the_results": {"doubts": ["It has moments in r²SCAN, unlike the bulk in these runs. r²SCAN tends to overestimate a metal's moments, so they may be too large or spurious."]}, "run_times": ["r²SCAN relaxation of a bulk crystal, in VASP, 2 runs (2 atoms): 13 to 32 s each on 16 vCPUs (AMD EPYC, Intel Xeon).", "r²SCAN bands of a bulk crystal, in VASP (2 atoms): 261 s on 16 vCPUs (Intel Xeon).", "PBEsol relaxation of a bulk crystal, in VASP, 2 runs (2 atoms): 7 to 17 s each on 16 vCPUs (AMD EPYC, Intel Xeon).", "PBEsol bands of a bulk crystal, in VASP (2 atoms): 81 s on 16 vCPUs (Intel Xeon).", "RPBE relaxation of a bulk crystal, in VASP, 2 runs (2 atoms): 14 to 15 s each on 16 vCPUs (AMD EPYC, Intel Xeon).", "RPBE bands of a bulk crystal, in VASP (2 atoms): 110 s on 16 vCPUs (Intel Xeon).", "PBEsol bands with spin–orbit coupling of a bulk crystal, in VASP (2 atoms): 362 s on 16 vCPUs (Intel Xeon).", "PBEsol relaxation of a film, in VASP, 2 runs (2 atoms): 9 to 33 s each on 16 vCPUs (AMD EPYC, Intel Xeon).", "r²SCAN relaxation of a film, in VASP, 2 runs (2 atoms): 25 to 63 s each on 16 vCPUs (AMD EPYC).", "r²SCAN single point of a film, in VASP, 2 runs (2 atoms): 85 to 90 s each on 16 vCPUs (AMD EPYC, Intel Xeon).", "r²SCAN bands of a film, in VASP (2 atoms): 608 s on 16 vCPUs (AMD EPYC).", "r²SCAN single point of a bulk crystal, in VASP (2 atoms): 70 s on 16 vCPUs (Intel Xeon).", "PBEsol bands of a film, in VASP (2 atoms): 183 s on 16 vCPUs (Intel Xeon).", "PBEsol single point of a film, in VASP (2 atoms): 21 s on 16 vCPUs (AMD EPYC).", "PBEsol single point of a bulk crystal, in VASP (2 atoms): 22 s on 16 vCPUs (AMD EPYC).", "RPBE bands of a film, in VASP (2 atoms): 135 s on 16 vCPUs (AMD EPYC).", "RPBE single point of a film, in VASP (2 atoms): 29 s on 16 vCPUs (AMD EPYC).", "RPBE single point of a bulk crystal, in VASP (2 atoms): 25 s on 16 vCPUs (AMD EPYC)."]}